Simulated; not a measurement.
{"formula": "Ca2Rh3Ir", "space_group": "P6_3/mmc", "property": "relaxed structure and formation energy", "method": {"name": "r²SCAN", "program": "dft", "known_error": "On alloys and other crystals with few anions or none in our tests, it missed measured formation enthalpies by 0.05 eV per atom and volumes by 1.5% on average. Its competing phases and elements may have used any of our builds. Put on one zero, their energies agreed within 0.13 meV per atom in nine of ten, but about one magnetic run in fifty ended in another state."}, "notes": ["A learned potential took the relaxation's first steps, and DFT finished it. No distortion of lower symmetry was looked for, except any that an order of spins or orbitals brings, so the crystal may be unstable against one.", "The values with spin–orbit coupling rest on a further run, with no atom moved. All the others leave it out.", "The hull is built from a list of measured and predicted phases of these elements, in the same method. Most of those were relaxed by a learned potential and then loosely by DFT, which in a few left the potential's cell as it was.", "In our tests the cohesive energies of 22 transition metals missed by 0.4 eV per atom on average, and a compound carries its elements' errors in proportion.", "The states at the Fermi level are averaged over about 0.1 eV.", "The formation energy is relative to fcc Ca, fcc Rh and fcc Ir."], "caution": "Some of these results are doubtful; see the notes after them.", "values": {"formation_energy_eV_per_atom": -0.476, "energy_above_hull_meV_per_atom": 0, "cohesive_energy_eV_per_atom": 5.08, "band_gap_eV": 0.0, "states_at_fermi_level_per_eV_per_atom": 0.62, "unenhanced_sommerfeld_coefficient_mJ_per_K2_per_mol_of_atoms": 1.47, "density_g_per_cm3": 9.17, "volume_Å3_per_atom": 17.54, "magnetic_order": "none", "formation_energy_with_spin_orbit_eV_per_atom": -0.478, "band_gap_with_spin_orbit_eV": 0.0, "states_at_fermi_level_with_spin_orbit_per_eV_per_atom": 0.67, "dimensions_of_bonding": 3, "is_polar": false, "nearest_neighbours_Å": {"Rh–Rh": 2.61, "Rh–Ir": 2.67, "Ca–Rh": 3.08}, "neighbours": {"Ca": "9 Rh (6 at 3.08 and 3 at 3.14 Å), 3 Ir at 3.11 Å and 4 Ca (1 at 3.16 and 3 at 3.27 Å)", "Rh": "4 Rh (2 at 2.61 and 2 at 2.68 Å), 2 Ir at 2.67 Å and 6 Ca (4 at 3.08 and 2 at 3.14 Å) [icosahedron]", "Ir": "6 Rh at 2.67 Å and 6 Ca at 3.11 Å [icosahedron]"}, "lowest_mixture_of_other_formulas": [{"formula": "CaRh2", "space_group": "P6_3/mmc", "share_of_atoms": 0.75, "formation_energy_eV_per_atom": -0.448, "structure_is_by_analogy": true}, {"formula": "CaIr2", "space_group": "P6_3/mmc", "share_of_atoms": 0.25, "formation_energy_eV_per_atom": -0.545, "structure_is_by_analogy": true}], "energy_above_that_mixture_meV_per_atom": -4}, "structure": {"cell": {"a": 5.291, "c": 8.682}, "sites": [["Ca", "4f", "1/3", "2/3", 0.068], ["Rh", "6h", 0.831, 0.662, 0.25], ["Ir", "2a", 0, 0, 0]], "relaxed_in": "r²SCAN", "before_relaxation": {"source": "a guess, made by putting other elements into another crystal's structure, and relaxing or resizing it with learned potentials", "space_group": "P6_3/mmc", "cell": {"a": 5.317, "c": 8.626}, "sites": [["Ca", "4f", "1/3", "2/3", 0.0672], ["Rh", "6h", 0.831, 0.662, 0.25], ["Ir", "2a", 0, 0, 0]]}}, "notes_on_the_results": {"notes": ["Learned potentials relaxed some other structures of this formula and put them higher, and DFT didn't calculate them, so one may still be lower. The nearest is in space group R-3m, and is estimated to lie about 5 meV per atom higher.", "The relaxed crystal is itself among the listed phases, one built by analogy with a form of Ca₂IrAl₃.", "No lower state came from starting with parallel or opposed spins."]}, "run_times": {"relaxation_and_ground_state": ["The learned potential PET-MAD, first guess at the structure, which DFT may not use (12 atoms): 13 s on 4 vCPUs (AMD EPYC).", "r²SCAN single point, 10 runs (12 atoms): from 7 s (196 k-points, light settings) to 60 s (196 k-points, spin-polarised, light settings) on 4 vCPUs, summing to 3.6 min.", "r²SCAN single point, 2 runs (24 atoms, 96 k-points, spin-polarised, light settings): 17 s each on 16 vCPUs (AMD EPYC).", "r²SCAN relaxation, 2 runs (12 atoms, 4 steps): 8 s (600 k-points) and 12 s (245 k-points) on 16 vCPUs.", "r²SCAN single point with band energies (12 atoms, 320 k-points, bands at 112 k-points): 16 s on 16 vCPUs (Intel Xeon).", "r²SCAN single point with density of states (12 atoms, 144 k-points, 1,152-point k-mesh for the density of states): 9 s on 16 vCPUs (AMD EPYC).", "r²SCAN+SOC single point with density of states (12 atoms, 144 k-points, 1,152-point k-mesh for the density of states): 23 s on 16 vCPUs (AMD EPYC).", "Together these used 43 vCPU-minutes."]}}